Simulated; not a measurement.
{"formula": "SrMn2Al9", "space_group": "P6/mmm", "property": "magnetic ground state among collinear orders", "method": {"name": "r²SCAN", "program": "dft", "known_error": "On metals of V to Ni other than oxides and halides in our tests, it told rightly whether a magnet has a net moment or is an antiferromagnet in 82 of 96, made strong magnets' net moments 14% too large on average, and gave moments to 13 of 22 that have no magnetic order. Its competing phases and elements may have used any of our builds. Put on one zero, their energies agreed within 0.13 meV per atom in nine of ten, but about one magnetic run in fifty ended in another state."}, "notes": ["The moments are spins alone, and a site's is that within a sphere whose radius is about 0.4 of its atom's shortest bond.", "A label such as Al1 counts that element's sites, in the structure's order.", "Moments that are too large can reverse the polarisation's sign, as they do in iron.", "In our tests r²SCAN made most magnetic metals' net moments too large, a few by over half. A weak moment can be several times too large, and even a large one may not be real."], "caution": "Some of these results are doubtful; see the notes after them.", "structure": {"cell": {"a": 8.095, "c": 3.875}, "sites": [["Sr", "1a", 0, 0, 0], ["Mn", "2c", "1/3", "2/3", 0], ["Al", "3f", 0.5, 0, 0], ["Al", "6m", 0.2136, 0.4272, 0.5]], "relaxed_in": "r²SCAN", "starting_structure": "a calculated one from the Alexandria database"}, "values": {"magnetic_order": "ferromagnetic", "kind_of_order_is_decided_in_this_method": true, "net_moment_μB_per_formula_unit": 3.65, "magnetisation_T": 0.19, "site_moments_μB": {"Sr": -0.04, "Mn": 1.9, "Al1": -0.05}, "spin_polarisation_at_fermi_level_percent": -40, "list_of_orders": [{"order": "parallel spins", "energy_meV_per_magnetic_atom": 0}, {"order": "spins opposed in none of the Mn–Mn pairs at 3.86 Å and all at 4.68 Å", "energy_meV_per_magnetic_atom": 29}, {"order": "spins opposed in none of the Mn–Mn pairs at 3.86 Å and 2/3 at 4.68 Å", "energy_meV_per_magnetic_atom": 73}, {"order": "spins opposed in none of the Mn–Mn pairs at 3.86 Å and 1/3 at 4.68 Å", "energy_meV_per_magnetic_atom": 75}, {"order": "spins opposed in all of the Mn–Mn pairs at 3.86 Å and 1/3 at 4.68 Å", "energy_meV_per_magnetic_atom": 217}]}, "ground_state": {"method": "r²SCAN", "program": "dft", "energy_above_hull_meV_per_atom": 53}, "notes_on_the_results": {"notes": ["By their coarse meshes of k-points, the list's energies can be several meV off.", "The polarisation is averaged over about 0.1 eV, and is negative since it favours the minority spin.", "This is the lowest state found from 19 collinear starts. The list's distances and energies, per Mn, are from rougher runs with fewer k-points, on the structure relaxed from parallel spins. With the two compared states relaxed and with the full k-points, the best other state lies 23 meV per Mn higher. The list leaves out further states, from +220 up."]}}